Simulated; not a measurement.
{"formula": "Rb4Ce3PrS8", "space_group": "R-3m", "property": "Bader charges", "method": {"name": "r²SCAN+rVV10, with Bader's analysis of the density", "program": "our DFT code", "known_error": "In our tests on ten compounds of lanthanides with 4f in the core, our DFT code's charge on the lanthanide was 0.03 to 0.08 e higher than VASP's, and no other element's differed by more."}, "notes": ["A Bader charge is not an oxidation state: in a salt it's usually smaller, and in an alloy it also counts how the atoms share the space.", "Our own script averages the atoms' charges, and gives any maximum of the density on a bond between two like atoms of a non-metal or metalloid to those atoms.", "The remaining notes are on the crystal's structure and ground state.", "Pr is calculated as trivalent, with its 4f electrons held in the core, so their moment and levels are left out. Its PAW file is pslibrary's, regenerated with an added f projector that was set by agreement with VASP.", "r²SCAN leaves the 4f electron of trivalent Ce at the Fermi level, which can make an insulator a metal. A partly filled 4f shell has several states in r²SCAN, and a calculation can end in one that is up to 0.1 eV per atom above the lowest.", "Beside the open 4f shell of trivalent Ce, Eu or Yb, the gap in r²SCAN+rVV10 usually opens at the 4f levels, and was 4 to 8 times too narrow in our tests on five oxides.", "r²SCAN+rVV10 can choose the wrong magnetic order, or give one to a crystal that really has none."], "caution": "The crystal's structure or ground state is in some doubt; see the notes after the results.", "values": {"mean_charges_e": {"Rb": 0.8, "Ce": 1.89, "Pr": 1.97, "S": -1.35}, "mean_basin_volumes_Å3": {"Rb": 28.2, "Ce": 20.8, "Pr": 20.2, "S": 34.8}}, "structure": {"cell": {"a": 8.482, "c": 22.825}, "sites": [["Rb", "3a", 0, 0, 0], ["Rb", "9e", 0.5, 0, 0], ["Ce", "9d", 0.5, 0, 0.5], ["Pr", "3b", 0, 0, 0.5], ["S", "6c", 0, 0, 0.2329], ["S", "18h", 0.1666, 0.8334, 0.0999]], "relaxed_in": "r²SCAN+rVV10", "starting_structure": "a calculated one from the Alexandria database"}, "ground_state": {"method": "r²SCAN+rVV10", "program": "our DFT code", "energy_above_hull_meV_per_atom": 0, "magnetic_order_without_the_4f_moments_of_Pr": "ferrimagnetic", "kind_of_order_is_decided_in_this_method": false}, "notes_on_the_results": {"notes": ["The remaining notes are on the crystal's structure and ground state.", "The magnetic order is undecided, since the lowest states are too close to rank with confidence.", "The magnetic order is in doubt, since the runs that ranked the orders may have filled the orbitals differently."]}, "run_times": {"this_property": ["Our DFT code, r²SCAN+rVV10 single point with Bader charges (16 atoms, 108 k-points, spin-polarised): 84 s on 16 vCPUs (AMD EPYC)."]}}